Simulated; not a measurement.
{"material": "amorphous Si₄₈C₂₄B₁₇N₁₁ at 2.721 g/cm³", "nominal_atomic_percent": {"B": 17.0, "C": 24.0, "N": 11.0, "Si": 48.0}, "how_its_cells_were_made": "Learned potentials (NEPs) cooled 6 melts of about 100 atoms (starting temperature 3600 to 4000 K) at 7.8 to 33 K/ps, at the stated density. Of several coolings of each, the amorphous one of lowest energy was annealed by the learned potential PET-MAD. The amorphous ones were 6 from NEP89. VASP, in r²SCAN+rVV10 without spin, then relaxed each glass's atoms at 0 K. Springs hindered gas molecules from forming while it was hot. The density is an input. So fast a quench leaves far more dangling bonds than a real film has, and the composition may really crystallise or unmix.", "cell": "Number 3 of 6. One cell's values scatter about the glass's.", "atoms_in_the_cell": {"B": 17, "C": 24, "N": 11, "Si": 48}, "structure": {"method": "A learned potential's quench, last relaxed in r²SCAN+rVV10 by our DFT code.", "cubic_cell_side_angstrom": 10.641, "positions_angstrom": {"B": [[2.59, 9.23, 9.96], [5.39, 5.97, 6.07], [1.55, 1.78, 10.57], [4.35, 5.61, 0.14], [4.31, 0.73, 1.2], [0.04, 3.71, 0.53], [6.8, 1.95, 3.18], [1.56, 7.8, 9.53], [2.89, 0.99, 7.48], [4.61, 4.11, 8.45], [7.83, 8.44, 9.48], [4.3, 4.33, 6.72], [6.02, 7.59, 2.59], [6.13, 9.42, 10.05], [1.35, 8.69, 0.54], [6.43, 3.16, 5.77], [5.21, 10.01, 6.08]], "C": [[0.34, 2.7, 9.95], [6.45, 6.43, 7.15], [8.11, 8.97, 7.95], [4.88, 3.13, 5.9], [10.38, 1.86, 7.12], [1.21, 7.05, 0.31], [9.54, 1.55, 6.0], [2.75, 8.57, 6.48], [5.61, 8.64, 5.54], [10.06, 8.07, 2.88], [8.85, 8.87, 0.04], [7.52, 3.63, 6.81], [3.4, 4.8, 1.14], [10.4, 3.17, 1.89], [8.38, 10.24, 4.47], [4.4, 5.43, 9.26], [5.36, 2.74, 8.8], [7.43, 8.26, 2.4], [6.45, 7.78, 9.87], [6.13, 0.42, 6.85], [3.82, 5.8, 6.45], [0.47, 7.87, 8.32], [8.01, 1.42, 9.13], [7.21, 2.42, 4.63]], "N": [[9.6, 4.58, 4.7], [1.02, 5.61, 2.89], [8.37, 7.34, 5.19], [1.43, 5.24, 8.29], [10.64, 10.6, 9.1], [0.46, 6.9, 5.42], [9.33, 5.79, 7.29], [10.58, 9.57, 6.38], [0.62, 10.43, 3.8], [7.67, 4.55, 9.34], [8.9, 6.01, 0.88]], "Si": [[2.01, 0.33, 9.17], [7.75, 5.23, 7.71], [10.09, 10.61, 5.09], [2.44, 1.09, 1.58], [5.07, 0.83, 3.06], [5.39, 6.97, 8.59], [0.81, 7.09, 3.74], [4.79, 1.74, 7.31], [7.8, 1.47, 0.36], [6.58, 3.26, 1.6], [8.91, 7.62, 1.45], [4.34, 9.8, 0.09], [1.6, 3.59, 8.8], [2.19, 6.12, 1.66], [4.03, 2.75, 4.25], [0.7, 9.35, 2.45], [8.52, 8.49, 3.89], [0.97, 8.17, 6.51], [5.08, 9.1, 3.68], [8.71, 3.22, 5.42], [0.18, 4.14, 3.39], [5.42, 6.13, 3.85], [3.08, 7.79, 3.19], [3.02, 3.29, 0.08], [10.44, 5.7, 0.08], [1.75, 2.91, 4.64], [9.89, 1.62, 8.88], [7.04, 10.48, 8.43], [9.83, 1.43, 1.58], [8.13, 0.52, 2.83], [10.31, 9.99, 0.15], [3.32, 8.24, 8.3], [7.49, 5.11, 0.38], [1.52, 2.3, 6.86], [4.57, 4.31, 2.58], [3.85, 7.43, 5.49], [7.41, 9.69, 1.02], [5.8, 6.8, 0.75], [2.99, 5.97, 8.16], [7.63, 0.85, 5.68], [7.18, 3.01, 8.57], [2.12, 0.71, 3.97], [9.96, 9.29, 7.98], [5.06, 2.22, 10.62], [9.57, 6.11, 5.61], [3.18, 10.35, 5.96], [7.22, 7.93, 6.4], [10.56, 6.12, 8.47]]}}, "density": {"method": "It's an input.", "g_per_cm3": 2.72}, "pressure": {"method": "The static pressure at that density, in r²SCAN+rVV10 by our DFT code.", "known_error": "It was within 1.5 GPa of VASP's in 19 films. It depends on the quench, and isn't a prediction of a deposited film's stress.", "gpa": -1.5}, "thermal_conductivity": {"method": "Calculated by the harmonic theory of Allen and Feldman, in r²SCAN+rVV10 without spin, by our plane-wave PAW DFT code. That relaxed the cell's atoms again at its volume, to 0.003 eV/Å, and found its force constants by perturbation theory, at 500 eV and the k-point (¼, ¼, ¼). They were interpolated to 4×4×4 wavevectors. The long-ranged forces of the Born charges are left out in this cell, where the filled and empty levels at that k-point, which may be a defect's, lie within 0.5 eV, and the levels there are smeared by 0.05 eV. A mode's diffusivity sums its couplings to the others by the heat flux, and we gave that sum's delta function a Gaussian's standard deviation of 1.6 meV, which is four spacings of the lower half of the modes. The modes have Bose–Einstein statistics, and the structure is frozen at every temperature. Anharmonicity, the long free paths of sound waves, any electrons' heat and a film's interfaces are left out.", "known_error": "It failed its check, and can read far too low. For 17 films of silicon nitride, silicon and carbon at room temperature, it gave a median 0.7 of the measured value, and 0.4 to 1.0 for eight in ten. It told them apart no better than one constant does. Hydrogenated silicon came out at a third of the measured value, and a bulk diamond-like carbon at under a tenth. Three carbon films read 0.8 to 1.5 at room temperature, and 0.4 to 0.9 at 100 K.", "cautions": ["Some of these results are doubtful; see the notes after them."], "at_300_k_w_per_m_k": 1.07, "along_x_y_and_z_at_300_k_w_per_m_k": [0.984, 1.03, 1.18], "by_temperature_w_per_m_k": {"100 K": 0.48, "150 K": 0.724, "200 K": 0.886, "250 K": 0.993, "300 K": 1.07, "400 K": 1.15, "500 K": 1.2, "600 K": 1.23}, "notes_on_the_results": {"cautions": ["In this cell, halving or doubling the Gaussian changes the value at 100 K by 19%."]}}, "run_times": ["r²SCAN+rVV10 relaxation, perturbation theory and Allen–Feldman sums in our DFT code (100 atoms): 480 s on 16 vCPUs (AMD EPYC)."]}